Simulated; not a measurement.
{"formula": "Y2MgRh3Ge4", "space_group": "P-4m2", "property": "relaxed structure and formation energy", "method": {"name": "r²SCAN", "program": "dft", "known_error": "On alloys and other crystals with few anions or none in our tests, it missed measured formation enthalpies by 0.05 eV per atom and volumes by 1.5% on average. Its competing phases and elements may have used any of our builds. Put on one zero, their energies agreed within 0.13 meV per atom in nine of ten, but about one magnetic run in fifty ended in another state."}, "notes": ["A learned potential took the relaxation's first steps, and DFT finished it. No distortion of lower symmetry was looked for, except any that an order of spins or orbitals brings, so the crystal may be unstable against one.", "The hull is built from a list of measured and predicted phases of these elements, in the same method. Most of those were relaxed by a learned potential and then loosely by DFT, which in a few left the potential's cell as it was.", "In our tests the cohesive energies of 22 transition metals missed by 0.4 eV per atom on average, and a compound carries its elements' errors in proportion.", "The states at the Fermi level are averaged over about 0.1 eV.", "A label such as Rh1 counts that element's sites, in the structure's order.", "The formation energy is relative to hcp Y (ferromagnetic in r²SCAN, unlike the real metal; the moments lower that metal by about 40 meV per Y atom), hcp Mg, fcc Rh and diamond Ge.", "Our list of phases has no other structure of this formula, so none was compared."], "structure": {"cell": {"a": 4.166, "c": 10.492}, "sites": [["Y", "2g", 0, 0.5, 0.2618], ["Mg", "1a", 0, 0, 0], ["Rh", "1b", 0.5, 0.5, 0], ["Rh", "2g", 0, 0.5, 0.6218], ["Ge", "1c", 0.5, 0.5, 0.5], ["Ge", "1d", 0, 0, 0.5], ["Ge", "2g", 0, 0.5, 0.8513]], "relaxed_in": "r²SCAN", "before_relaxation": {"source": "a calculated one from the Alexandria database", "space_group": "P-4m2", "cell": {"a": 4.198, "c": 10.552}, "sites": [["Y", "2g", 0, 0.5, 0.2629], ["Mg", "1a", 0, 0, 0], ["Rh", "1b", 0.5, 0.5, 0], ["Rh", "2g", 0, 0.5, 0.6225], ["Ge", "1c", 0.5, 0.5, 0.5], ["Ge", "1d", 0, 0, 0.5], ["Ge", "2g", 0, 0.5, 0.8519]]}}, "values": {"formation_energy_eV_per_atom": -0.793, "energy_above_hull_meV_per_atom": 77, "cohesive_energy_eV_per_atom": 4.97, "band_gap_eV": 0.0, "states_at_fermi_level_per_eV_per_atom": 0.51, "unenhanced_sommerfeld_coefficient_mJ_per_K2_per_mol_of_atoms": 1.2, "density_g_per_cm3": 7.31, "volume_Å3_per_atom": 18.21, "magnetic_order": "none", "dimensions_of_bonding": 3, "is_polar": false, "nearest_neighbours_Å": {"Rh–Ge": 2.41, "Mg–Ge": 2.6, "Y–Ge": 3.18}, "neighbours": {"Y": "8 Ge (4 at 3.18 and 4 at 3.25 Å), 6 Rh (4 at 3.19 and 2 at 3.45 Å) and 2 Mg at 3.45 Å", "Mg": "4 Ge at 2.60 Å, 4 Rh at 2.95 Å and 4 Y at 3.45 Å", "Rh1": "4 Ge at 2.60 Å, 4 Mg at 2.95 Å and 4 Y at 3.45 Å", "Rh2": "5 Ge (1 at 2.41 and 4 at 2.44 Å) and 4 Y at 3.19 Å", "Ge1 and Ge2": "4 Rh at 2.44 Å, 4 Ge at 2.95 Å and 4 Y at 3.25 Å", "Ge3": "3 Rh (1 at 2.41 and 2 at 2.60 Å), 2 Mg at 2.60 Å and 4 Y at 3.18 Å"}, "shortest_distances_of_other_pairs_Å": {"Rh–Rh": 3.9}, "lowest_mixture_of_other_formulas": [{"formula": "YRh2Ge2", "space_group": "I4/mmm", "share_of_atoms": 0.7, "formation_energy_eV_per_atom": -0.955, "structure_is_from": "the Materials Project"}, {"formula": "Mg2Ge", "space_group": "Fm-3m", "share_of_atoms": 0.12, "formation_energy_eV_per_atom": -0.351, "structure_is_from": "the Materials Project"}, {"formula": "Y2MgGe2", "space_group": "P4/mbm", "share_of_atoms": 0.1, "formation_energy_eV_per_atom": -0.88, "structure_is_from": "the Materials Project"}, {"formula": "YRhGe2", "space_group": "Immm", "share_of_atoms": 0.08, "formation_energy_eV_per_atom": -0.895, "structure_is_by_analogy": true}], "energy_above_that_mixture_meV_per_atom": 77}, "notes_on_the_results": {"notes": ["No lower state came from starting with parallel or opposed spins."]}, "run_times": {"relaxation_and_ground_state": ["The learned potential PET-MAD, first guess at the structure, which DFT may not use (10 atoms): 12 s on 4 vCPUs (Intel Xeon).", "r²SCAN single point, 8 runs (10 atoms): from 11 s (64 k-points, spin-polarised) to 21 s (196 k-points, spin-polarised, light settings) on 4 vCPUs (AMD EPYC), summing to 2.2 min.", "r²SCAN single point, 3 runs (20 atoms, spin-polarised, light settings): from 16 s (100 k-points) to 27 s (128 k-points) on 16 vCPUs (AMD EPYC), summing to 64 s.", "r²SCAN relaxation (10 atoms, 200 k-points, 5 steps): 20 s on 4 vCPUs (AMD EPYC).", "r²SCAN single point with band energies (10 atoms, 256 k-points, bands at 126 k-points): 11 s on 16 vCPUs (AMD EPYC).", "Together these used 31 vCPU-minutes."]}}